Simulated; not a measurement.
{"fragment": "CH3CH(CH2)OH", "formula": "C3H7O", "face": "Co(0001)", "about": "Part of a network of reactions for the thermal atomic layer deposition of Co on itself. The slab was cut from the crystal at rev-vdW-DF2's lattice (a = 2.478, c = 4.003 Å), and is 6.0 Å thick, with its lowest 50% of atoms held. It's a magnet in rev-vdW-DF2, with up to 1.7 μB on an atom, and the learned potentials that proposed its structures take no spin. In rev-vdW-DF2's tests of this slab with Cl, CO and an adatom, a finer k-mesh than the energies' moved an energy of adsorption by up to 0.02 eV (1.2%), a wider cell (where the site was the same) by 0.01 eV (0.7%), and more held layers by 0.02 eV (0.9%), where the percentages are of those energies' mean size. r²SCAN+rVV10 makes the clean slab a stronger magnet than rev-vdW-DF2 does (1.80 μB an atom against 1.67), and can stand apart on it: counted from CH₄ and H₂, it puts a C atom 0.67 eV higher, against at most 0.13 on the pure metals without spin.", "method": "Plane-wave PAW DFT. rev-vdW-DF2 made the structures and vibrations, from starts that learned potentials proposed, and r²SCAN+rVV10, optB88-vdW and RPBE are single points on those structures. optB88-vdW is close kin to rev-vdW-DF2, so their agreement shows little, and RPBE has no dispersion, so it binds large fragments too weakly. A star marks what is adsorbed. Each fragment is alone in its cell on a clean face, where a film that grows is crowded and rough. Energies are electronic, with no zero-point energy unless they say so. The slab is Co64, with its lowest 32 atoms held, in a cell of 0.85 nm² by 25 Å, with a dipole correction. Its k-mesh is 2×2 shifted for structures and 3×3 shifted for energies, which are extrapolated from a Gaussian smearing of 0.2 eV. Each energy had a search for lower electronic states. rev-vdW-DF2's also tested for a magnet, and the other methods have spin only where it found one. Free molecules and solids were relaxed in rev-vdW-DF2 too, in cells and meshes of their own, and each method has one cutoff for them and the slab. Atoms count as bonded within 1.22 times the sum of their covalent radii plus 0.1 Å, and hollows of different stacking aren't told apart. Wavenumbers are with the slab held still, so by the reduced mass the stretch of a bond to one of its atoms is too low, by up to about half where that atom is much the lighter.", "search": "The learned potential PET-MAD relaxed 112 starts, which were made by docking it at random sites. It then tried 64 changes to the lowest. Another learned potential relaxed 144 more starts. DFT relaxed 5 of the proposed structures.", "known_errors": ["Against 9 binding energies of H, O and small molecules on Ru, Rh and Ir, derived from measurements, the mean absolute error was 0.33 eV (29% of the mean size) in rev-vdW-DF2, 0.49 (43%) in r²SCAN+rVV10, 0.33 (29%) in optB88-vdW and 0.29 (25%) in RPBE. In rev-vdW-DF2, all of them were too strong. RPBE's error is mostly that of NH₃ and two alkanes, which it binds too weakly or not at all. In rev-vdW-DF2, 7 differences between them of over 0.2 eV (0.61 on average) were 25% off, and 100% had the right sign. So rev-vdW-DF2 missed our pass mark (0.2 eV and 25%, with differences under 50% off and 85% right in sign). Trends between faces are barely tested. No measured case had a halogen, a precursor or a large ligand, or was on Mo or a compound.", "A random 75 early fragments were searched again, about three times as hard and from another seed. In rev-vdW-DF2 that found a state over 0.1 eV lower (3% of a mean formation energy) in 6 of them, by at most 0.8 eV. The larger ones among them had had about 50 to 65 starts on PET-MAD, where later ones have 112."], "first_starts_that_became_something_else_on_PET-MAD": {"CH3C(CH2)OH* + H*": 17, "CH3CHCH2* + OH*": 2}, "formation_energy_eV": {"reaction": "3 CH4(g) + H2O(g) → CH3CH(CH2)OH* + 3.5 H2(g)", "rev-vdW-DF2": 2.09, "r²SCAN+rVV10": 2.19, "optB88-vdW": 2.07, "RPBE": 3.61, "range": "1.54 eV, 62% of their mean size (0.12 eV without RPBE)", "signs": "agree"}, "in_rev-vdW-DF2": {"bonded": "C to 2 Co; O to 1 Co", "bonds_to_the_slab_Å": {"C1–Co(s)": [2.09, 2.21], "O10–Co(s)": [2.11]}, "own_bonds_Å": {"C1–C4": 1.53, "C4–C6": 1.52, "C4–O10": 1.46}, "bader_charge_e": -0.32, "bader_charges_e": {"C1": -0.31, "C4": 0.44, "C6": 0.02, "O10": -1.06}, "work_function_eV": {"clean": 5.21, "with_it": 4.04}, "d_band_centre_of_the_bonded_atoms_when_clean_eV": -1.39, "moment_of_the_cell_μB": {"clean": 106.89, "with_it": 106.34}, "largest_move_of_a_slab_atom_Å": 0.09, "wavenumbers_cm-1": "68 71 104 167 190 226 253 377 434 455 503 626 801 894 959 1020 1051 1099 1172 1210 1301 1317 1341 1356 1436 1438 2537 2906 2911 2939 3006 3021 3595", "poses_and_their_eV_above_it_on_the_structures_mesh": [["C to 2 Co; O to 1 Co", 0.0], ["C to 2 Co; O to 1 Co", 0.02], ["C to 2 Co; H to 1 Co; O to 1 Co", 0.02], ["C to 1 Co; O to 1 Co", 0.1]], "structure_Å": "C1 0.00 0.00 1.81; H2 -0.98 0.24 2.26; H3 0.56 0.99 1.92; C4 0.73 -0.97 2.74; H5 0.23 -1.95 2.73; C6 0.86 -0.45 4.17; H7 -0.14 -0.34 4.62; H8 1.43 -1.16 4.80; H9 1.37 0.52 4.18; O10 2.07 -1.13 2.18; H11 2.50 -1.93 2.54; Co(s) -0.39 -1.09 0.07; Co(s) 0.85 1.01 0.05; Co(s) 2.14 -1.17 0.07"}, "run_times": ["a search for a fragment's poses with the learned potential PET-MAD (75 atoms): 546 s on 16 vCPUs (AMD EPYC).", "relaxations with a learned potential, and not DFT (75 atoms): 27 s on one shared H100.", "rev-vdW-DF2 relaxation of a slab, 6 runs (64 to 75 atoms): 82 to 566 s each on 16 vCPUs (AMD EPYC, Intel Xeon).", "rev-vdW-DF2 single point on a slab, with a search for lower electronic states, 3 runs (64 to 75 atoms): 125 to 431 s each on 16 vCPUs (AMD EPYC, Intel Xeon).", "r²SCAN+rVV10 single point on a slab, with a search for lower electronic states, 2 runs (64 to 75 atoms): 301 to 396 s each on 16 vCPUs (AMD EPYC).", "optB88-vdW single point on a slab, with a search for lower electronic states, 2 runs (64 to 75 atoms): 136 to 260 s each on 16 vCPUs (AMD EPYC).", "RPBE single point on a slab, with a search for lower electronic states, 2 runs (64 to 75 atoms): 103 to 239 s each on 16 vCPUs (AMD EPYC, Intel Xeon).", "rev-vdW-DF2 force constants of an adsorbate by finite differences in the DFT code, 2 runs (75 atoms): 717 to 1,779 s each on 16 vCPUs (AMD EPYC, Intel Xeon)."]}